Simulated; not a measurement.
{"formula": "Cd(SH)2", "space_group": "P-1", "property": "band gap", "method": {"name": "HSE06, without phonons or spin–orbit coupling, but for the values that name the coupling", "program": "dft", "known_error": "In our tests on 150 semiconductors to which it gave 1 to 4 eV, HSE06 missed the measured gap by 0.3 eV on average, and was up to about 1 eV too narrow in ionic ones."}, "structure": {"cell": {"a": 4.063, "b": 6.54, "c": 7.158, "alpha": 92.75, "beta": 92.88, "gamma": 104.63}, "sites": [["Cd", "2i", 0.0552, 0.1307, 0.2223], ["H", "2i", 0.1908, 0.703, 0.1426], ["H", "2i", 0.3049, 0.5551, 0.652], ["S", "2i", 0.1214, 0.2642, 0.8874], ["S", "2i", 0.3786, 0.7517, 0.5875]], "relaxed_in": "r²SCAN+rVV10", "starting_structure": "a calculated one from the Alexandria database"}, "values": {"band_gap_eV": 3.47, "gap_type": "direct", "valence_top_at": "Γ", "conduction_bottom_at": "Γ", "least_direct_gap_eV": 3.47, "band_gap_with_spin_orbit_eV": 3.47}, "ground_state": {"method": "r²SCAN+rVV10", "program": "dft", "energy_above_hull_meV_per_atom": 28, "band_gap_eV": 2.78, "magnetic_order": "none"}, "notes_on_the_results": {"notes": ["Spin–orbit coupling doesn't change the gap in r²SCAN on this structure, and so is taken not to change HSE06's."]}, "run_times": {"this_property": ["HSE06 single point (10 atoms, 48 k-points): 13 s on 16 vCPUs (AMD EPYC).", "r²SCAN single point (10 atoms, 48 k-points): 4 s on 4 vCPUs (AMD EPYC).", "r²SCAN single point (10 atoms, 216 k-points): 7 s on 16 vCPUs (Intel Xeon).", "r²SCAN single point with band energies (10 atoms, 48 k-points, bands at 176 k-points): 6 s on 16 vCPUs (Intel Xeon).", "r²SCAN single point with band energies (10 atoms, 48 k-points, bands at 7 k-points): 8 s on 4 vCPUs (Intel Xeon).", "r²SCAN+SOC single point with band energies (10 atoms, 48 k-points, with a search for the band edges over many further k-points): 11 s on 16 vCPUs (Intel Xeon).", "Together these used 11 vCPU-minutes.", "Of these, the runs added for a study of the band edges with spin–orbit coupling (methods run: r²SCAN, r²SCAN+SOC) used 7.2 vCPU-minutes.", "A calculation may also rest on runs that weren't added for it."]}}